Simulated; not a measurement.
{"formula": "SrCu2BSe4", "space_group": "I-42m", "property": "plasma frequency and Fermi velocity", "method": {"name": "r²SCAN", "program": "The DFT code and BoltzTraP2 26.3.1", "known_error": "In our tests on 28 metals, its plasma frequencies missed the measured ones by 13% in the median and were mostly too high, most of all in the magnets Fe and FeSn, at 1.7 and 2.6 times the measured."}, "notes": ["BoltzTraP2 interpolated the bands from 288 irreducible k-points. The sums over the Fermi surface are at 300 K, without spin–orbit coupling. The plasma frequency is Drude's, unscreened. All electrons are taken to have one mean free path λ, which isn't calculated. Correlations that make electrons heavier are left out."], "structure": {"cell": {"a": 6.426, "c": 7.892}, "sites": [["Sr", "2a", 0, 0, 0], ["Cu", "4d", 0, 0.5, 0.25], ["B", "2b", 0, 0, 0.5], ["Se", "8i", 0.1864, 0.1864, 0.3518]], "relaxed_in": "r²SCAN", "starting_structure": "a calculated one from the Alexandria database"}, "values": {"plasma_frequency_eV": 2.18, "rms_fermi_velocity_1e5_m_per_s": 2.52, "resistivity_times_mean_free_path_1e-16_ohm_m2": 29.4, "lowest_plasma_frequency_eV": 2.05, "highest_plasma_frequency_eV": 2.23, "resistivity_times_mean_free_path_along_best_axis_1e-16_ohm_m2": 27.7, "resistivity_times_mean_free_path_along_worst_axis_1e-16_ohm_m2": 33.7}, "ground_state": {"method": "r²SCAN", "program": "dft", "energy_above_hull_meV_per_atom": 43, "magnetic_order": "none"}, "notes_on_the_results": {"notes": ["The plasma frequency is 2.23 eV in the ab plane and 2.05 along c, with a root mean square of 2.18. On their own k-mesh, these sums have 0.58 states per eV and atom at the Fermi level.", "The resistivity times λ is 27.7 × 10⁻¹⁶ Ω m² in the ab plane and 33.7 along c, with a harmonic mean of 29.4."]}, "run_times": {"this_property": ["r²SCAN single point with band energies, 2 runs (8 atoms, 7×7×7 k-mesh): 36 s (bands at 126 k-points) and 38 s (bands at 50 k-points) on 4 vCPUs.", "r²SCAN single point with band energies, 3 runs (8 atoms, 7×7×7 k-mesh): from 20 s (bands at 288 k-points) to 22 s (bands at 320 k-points) on 16 vCPUs (AMD EPYC), summing to 64 s.", "BoltzTraP2, band interpolation and Boltzmann transport, 3 runs (8 atoms, 3 bands): from 3 s (50 irreducible k-points) to 4 s (288 irreducible k-points) on 4 vCPUs (AMD EPYC), summing to 10 s.", "Together these used 23 vCPU-minutes."]}}